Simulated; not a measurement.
{"formula": "GdYSe2F2", "space_group": "P4mm", "property": "Bader charges", "method": {"name": "r²SCAN, with Bader's analysis of the density", "program": "our DFT code", "known_error": "In our tests on over 100 crystals, our DFT code's and VASP's mean charges of an element differed by 0.01 e in the median, and by about 0.3 e at most, in perchlorates, where our DFT code's match a calculation with all the electrons."}, "notes": ["A Bader charge is not an oxidation state: in a salt it's usually smaller, and in an alloy it also counts how the atoms share the space.", "Our own script averages the atoms' charges, and gives any maximum of the density on a bond between two like atoms of a non-metal or metalloid to those atoms.", "The remaining notes are on the crystal's structure and ground state.", "The gap in r²SCAN is typically 20 to 30% too narrow, by our tests.", "r²SCAN can choose the wrong magnetic order, or give one to a crystal that really has none."], "values": {"mean_charges_e": {"Gd": 2.03, "Y": 2.12, "Se": -1.22, "F": -0.85}, "mean_basin_volumes_Å3": {"Gd": 15.3, "Y": 13.6, "Se": 27.6, "F": 11.9}}, "structure": {"cell": {"a": 3.903, "c": 7.093}, "sites": [["Gd", "1a", 0, 0, 0], ["Y", "1b", 0.5, 0.5, 0.4316], ["Se", "1a", 0, 0, 0.5698], ["Se", "1b", 0.5, 0.5, 0.8606], ["F", "2c", 0.5, 0, 0.2189]], "relaxed_in": "r²SCAN", "starting_structure": "a calculated one from the Open Quantum Materials Database"}, "ground_state": {"method": "r²SCAN", "program": "our DFT code", "energy_above_hull_meV_per_atom": 20, "magnetic_order": "antiferromagnetic"}, "run_times": {"this_property": ["Our DFT code, r²SCAN single point with Bader charges (12 atoms, 250 k-points, spin-polarised): 52 s on 16 vCPUs (Intel Xeon)."]}}